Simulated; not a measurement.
{"formula": "FePdAu", "space_group": "Cmcm", "property": "Bader charges", "method": {"name": "r²SCAN, with Bader's analysis of the density", "program": "our DFT code", "known_error": "In our tests on over 100 crystals, our DFT code's and VASP's mean charges of an element differed by 0.01 e in the median, and by about 0.3 e at most, in perchlorates, where our DFT code's match a calculation with all the electrons."}, "notes": ["A Bader charge is not an oxidation state: in a salt it's usually smaller, and in an alloy it also counts how the atoms share the space.", "Our own script averages the atoms' charges, and gives any maximum of the density on a bond between two like atoms of a non-metal or metalloid to those atoms.", "Electrons between the atoms, as in an electride, count as an atom's unless the density has a maximum there.", "The values leave out spin–orbit coupling.", "The remaining notes are on the crystal's structure and ground state.", "r²SCAN puts the magnetic metals Cr, Fe and Co too low in energy beside many of their compounds, so one that has been made can seem unstable, most of all where that element is among its competing phases.", "r²SCAN can give a metal moments that are too large, or that the real one lacks, and can choose the wrong order."], "structure": {"cell": {"a": 3.851, "b": 11.883, "c": 3.943}, "sites": [["Fe", "4c", 0, 0.0761, 0.25], ["Pd", "4c", 0, 0.4237, 0.25], ["Au", "4c", 0, 0.7485, 0.25]], "relaxed_in": "r²SCAN", "starting_structure": "a calculated one from the Alexandria database"}, "values": {"mean_charges_e": {"Fe": 0.7, "Pd": -0.36, "Au": -0.34}, "mean_basin_volumes_Å3": {"Fe": 11.2, "Pd": 16.1, "Au": 17.8}}, "ground_state": {"method": "r²SCAN", "program": "our DFT code", "energy_above_hull_meV_per_atom": 61, "magnetic_order": "ferromagnetic"}, "run_times": {"this_property": ["Our DFT code, r²SCAN single point with Bader charges (6 atoms, 972 k-points, spin-polarised): 3.0 min on 4 vCPUs (Intel Xeon)."]}}